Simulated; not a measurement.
{"formula": "Lu3Co11B4", "space_group": "P6/mmm", "property": "magnetocrystalline anisotropy and orbital moments", "method": {"name": "r²SCAN with spin–orbit coupling, by second variation with a local stand-in for r²SCAN's exchange–correlation kernel in the spins' response", "program": "dft", "known_error": "On 20 ferromagnetic metals in our tests, given their measured structures and orders, it had the measured easy direction for 15 and the anisotropy constant within a factor of two for 10, but another order can reverse its sign."}, "notes": ["These values belong to the calculated collinear order, which may well not be the real one, and another order would have others.", "Orbital moments are means over a site's atoms, within atomic spheres, in second variation, and positive where parallel to the atom's spin.", "The finest k-mesh has 6,912 points, with 119 empty bands and a smearing of 0.1 eV.", "The anisotropy is for 0 K, and includes the dipolar energy. We haven't tested the orbital moments against measurements.", "An element's sites are numbered as they come in the structure.", "The remaining notes are on the crystal's structure and ground state.", "r²SCAN puts the magnetic metals Cr, Fe and Co too low in energy beside many of their compounds, so one that has been made can seem unstable, most of all where that element is among its competing phases.", "r²SCAN can give a metal moments that are too large, or that the real one lacks, and can choose the wrong order."], "caution": "Some of these results are doubtful; see the notes after them.", "values": {"anisotropy_constant_MJ_per_m3": -0.67, "anisotropy_energy_meV_per_magnetic_atom": -0.11, "easy_plane_at_right_angles_to": "c", "direction_is_clear_of_the_k_point_error": false, "spin_magnetisation_T": 0.61, "orbital_moments_μB": {"spins along c": {"Lu1": -0.022, "Lu2": -0.006, "Co1": 0.122, "Co2": 0.001, "Co3": 0.074}, "spins along a": {"Lu1": -0.015, "Lu2": -0.008, "Co1": 0.085, "Co2": 0.004, "Co3": 0.071}}}, "structure": {"cell": {"a": 4.972, "c": 9.65}, "sites": [["Lu", "1a", 0, 0, 0], ["Lu", "2e", 0, 0, 0.3443], ["Co", "2c", "1/3", "2/3", 0], ["Co", "3g", 0.5, 0, 0.5], ["Co", "6i", 0.5, 0, 0.1992], ["B", "4h", "1/3", "2/3", 0.3518]], "relaxed_in": "r²SCAN", "starting_structure": "a calculated one from the Materials Project"}, "ground_state": {"method": "r²SCAN", "program": "dft", "energy_above_hull_meV_per_atom": 31, "magnetic_order": "ferromagnetic", "kind_of_order_is_decided_in_this_method": false}, "notes_on_the_results": {"notes": ["Spin–orbit coupling is added to the collinear state by second variation. In r²SCAN the spin moments within atomic spheres are Lu1 −0.19, Lu2 −0.12, Co1 1.97, Co2 0.14, Co3 1.37 μB.", "The spins come out lying in the plane at right angles to c. Along c they cost 0.108 meV per magnetic atom more, so K = −0.67 MJ/m³, to within about 0.34 from the k-points and their smearing. K is too near its error, so which direction is easier isn't settled.", "In meV per magnetic atom, the energy along a less that along c is made of −0.102 from spin–orbit coupling in second variation and −0.006 from the dipolar fields of every atom's moment (without a sample's shape). Half the change in each element's spin–orbit energy is Lu −0.100, Co +0.000, B +0.000. That splits what two elements cause together equally between them, and would add up to the first part if second order were exact.", "The anisotropy field 2|K|/M would be 2.76 T, but no field, magnetic hardness or energy product is given as a value, since K's sign isn't settled.", "The DFT code's own check of how the spins respond is poor here, so second variation may be far off a self-consistent result.", "The remaining notes are on the crystal's structure and ground state.", "The magnetic order is undecided, since the lowest states are too close to rank with confidence."]}, "run_times": {"this_property": ["r²SCAN single point with force-theorem magnetic anisotropy, 3 runs (18 atoms, 256 k-points, spin-polarised): from 85 s to 6.5 min (6,912-point k-mesh for the non-self-consistent bands) on 16 vCPUs (AMD EPYC), summing to 11 min.", "pymatgen, Ewald sums of magnetic dipoles: 1 s on 4 vCPUs (Intel Xeon).", "Together these used 2.9 vCPU-hours."]}}